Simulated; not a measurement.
{"formula": "Sr2MgUO6", "space_group": "P2_1/c", "property": "infrared spectrum", "method": {"name": "r²SCAN, from the harmonic vibrations at Γ and the Born charges", "program": "dft", "known_error": "In our tests of r²SCAN on 200 measured infrared and Raman lines of 41 crystals, half of the frequencies were within 1.6% and nine in ten within 7%, soft ones worst, but no intensity was compared with a measurement."}, "notes": ["By symmetry, the optical modes are 12Ag + 12Bg, seen in Raman spectra alone; and 17Au + 16Bu, seen in infrared spectra alone.", "Only a few kinds of bond are examined in naming a mode's motion, so it may also stretch others.", "The lines are at their harmonic, transverse frequencies. Stability away from Γ wasn't calculated. Intensities are areas, averaged over directions and for a mole of the formula as it's written. A relative one has the largest as 100, and is null where symmetry forbids the line. Brackets give the direction of the field that is absorbed. Only the main shares of the kinetic energy are given.", "In our test on UO₂F₂, two programs' U–O stretches differed by 5 to 7%.", "The values leave out spin–orbit coupling.", "The remaining notes are on the crystal's structure and ground state.", "Where empty 5f levels set the gap, that in r²SCAN can be far narrower than a hybrid functional's, and we haven't tested it against measurement.", "With spin–orbit coupling a gap in r²SCAN is usually too narrow, so it needn't be nearer the real one than the gap without."], "caution": "Some of these results are doubtful; see the notes after them.", "structure": {"cell": {"a": 5.789, "b": 5.823, "c": 10.009, "beta": 125.16}, "sites": [["Sr", "4e", 0.2412, 0.0332, 0.7487], ["Mg", "2a", 0, 0, 0], ["U", "2d", 0.5, 0, 0.5], ["O", "4e", 0.1779, 0.2122, 0.462], ["O", "4e", 0.2468, 0.7167, 0.4592], ["O", "4e", 0.3268, 0.0186, 0.2518]], "relaxed_in": "r²SCAN", "starting_structure": "a calculated one from the Materials Project"}, "values": {"infrared_active_lines": 33, "strongest_line_cm-1": 557, "its_intensity_km_per_mol": 1059, "total_intensity_km_per_mol": 7339, "highest_polar_longitudinal_frequency_cm-1": 689, "lines": [{"frequency_cm-1": 79, "symmetry": "Au (∥ b)", "relative_intensity": 0, "raman_active": false, "kinetic_energy": "U 46%, Sr 41%"}, {"frequency_cm-1": 86, "symmetry": "Bu (⊥ b)", "relative_intensity": 1, "raman_active": false, "kinetic_energy": "U 50%, Sr 39%"}, {"frequency_cm-1": 95, "symmetry": "Ag", "relative_intensity": null, "raman_active": true, "kinetic_energy": "Sr 66%, O 34%"}, {"frequency_cm-1": 108, "symmetry": "Au (∥ b)", "relative_intensity": 0, "raman_active": false, "kinetic_energy": "Sr 89%"}, {"frequency_cm-1": 109, "symmetry": "Ag", "relative_intensity": null, "raman_active": true, "kinetic_energy": "Sr 66%, O 34%"}, {"frequency_cm-1": 116, "symmetry": "Bg", "relative_intensity": null, "raman_active": true, "kinetic_energy": "Sr 98%"}, {"frequency_cm-1": 129, "symmetry": "Ag", "relative_intensity": null, "raman_active": true, "kinetic_energy": "Sr 95%"}, {"frequency_cm-1": 131, "symmetry": "Bg", "relative_intensity": null, "raman_active": true, "kinetic_energy": "Sr 75%, O 25%"}, {"frequency_cm-1": 132, "symmetry": "Bu (⊥ b)", "relative_intensity": 11, "raman_active": false, "kinetic_energy": "Sr 60%, U 18%, O 18%"}, {"frequency_cm-1": 135, "symmetry": "Au (∥ b)", "relative_intensity": 14, "raman_active": false, "kinetic_energy": "Sr 51%, U 34%"}, {"frequency_cm-1": 137, "symmetry": "Bu (⊥ b)", "relative_intensity": 18, "raman_active": false, "kinetic_energy": "Sr 56%, U 32%"}, {"frequency_cm-1": 138, "symmetry": "Bg", "relative_intensity": null, "raman_active": true, "kinetic_energy": "O 93%"}, {"frequency_cm-1": 138, "symmetry": "Au (∥ b)", "relative_intensity": 4, "raman_active": false, "kinetic_energy": "U 77%"}, {"frequency_cm-1": 147, "symmetry": "Bg", "relative_intensity": null, "raman_active": true, "kinetic_energy": "O 76%, Sr 24%"}, {"frequency_cm-1": 154, "symmetry": "Bu (⊥ b)", "relative_intensity": 15, "raman_active": false, "kinetic_energy": "Sr 62%, U 21%"}, {"frequency_cm-1": 154, "symmetry": "Bg", "relative_intensity": null, "raman_active": true, "kinetic_energy": "Sr 84%, O 16%"}, {"frequency_cm-1": 156, "symmetry": "Au (∥ b)", "relative_intensity": 4, "raman_active": false, "kinetic_energy": "Sr 60%, U 19%"}, {"frequency_cm-1": 172, "symmetry": "Ag", "relative_intensity": null, "raman_active": true, "kinetic_energy": "Sr 63%, O 37%"}, {"frequency_cm-1": 225, "symmetry": "Ag", "relative_intensity": null, "raman_active": true, "kinetic_energy": "O 96%"}, {"frequency_cm-1": 234, "symmetry": "Bu (⊥ b)", "relative_intensity": 0, "raman_active": false, "kinetic_energy": "O 76%, Mg 17%"}, {"frequency_cm-1": 236, "symmetry": "Au (∥ b)", "relative_intensity": 0, "raman_active": false, "kinetic_energy": "O 86%"}, {"frequency_cm-1": 239, "symmetry": "Au (∥ b)", "relative_intensity": 0, "raman_active": false, "kinetic_energy": "O 88%"}, {"frequency_cm-1": 252, "symmetry": "Ag", "relative_intensity": null, "raman_active": true, "kinetic_energy": "O 96%"}, {"frequency_cm-1": 258, "symmetry": "Au (∥ b)", "relative_intensity": 11, "raman_active": false, "kinetic_energy": "O 64%, Mg 30%"}, {"frequency_cm-1": 258, "symmetry": "Bu (⊥ b)", "relative_intensity": 8, "raman_active": false, "kinetic_energy": "O 85%"}, {"frequency_cm-1": 268, "symmetry": "Bu (⊥ b)", "relative_intensity": 16, "raman_active": false, "kinetic_energy": "O 64%, U 23%"}, {"frequency_cm-1": 269, "symmetry": "Bg", "relative_intensity": null, "raman_active": true, "kinetic_energy": "O 93%"}, {"frequency_cm-1": 276, "symmetry": "Au (∥ b)", "relative_intensity": 2, "raman_active": false, "kinetic_energy": "O 55%, Mg 26%, U 17%"}, {"frequency_cm-1": 280, "symmetry": "Au (∥ b)", "relative_intensity": 2, "raman_active": false, "kinetic_energy": "Mg 50%, O 40%"}, {"frequency_cm-1": 282, "symmetry": "Ag", "relative_intensity": null, "raman_active": true, "kinetic_energy": "O 99%"}, {"frequency_cm-1": 291, "symmetry": "Bu (⊥ b)", "relative_intensity": 28, "raman_active": false, "kinetic_energy": "Mg 58%, O 34%"}, {"frequency_cm-1": 294, "symmetry": "Bu (⊥ b)", "relative_intensity": 21, "raman_active": false, "kinetic_energy": "O 47%, Mg 43%"}, {"frequency_cm-1": 311, "symmetry": "Bg", "relative_intensity": null, "raman_active": true, "kinetic_energy": "O 98%"}, {"frequency_cm-1": 313, "symmetry": "Au (∥ b)", "relative_intensity": 38, "raman_active": false, "kinetic_energy": "O 64%, Mg 30%"}, {"frequency_cm-1": 327, "symmetry": "Au (∥ b)", "relative_intensity": 49, "raman_active": false, "kinetic_energy": "Mg 63%, O 35%", "motion": "stretches Mg–O"}, {"frequency_cm-1": 331, "symmetry": "Bu (⊥ b)", "relative_intensity": 8, "raman_active": false, "kinetic_energy": "O 73%, Mg 25%"}, {"frequency_cm-1": 334, "symmetry": "Bu (⊥ b)", "relative_intensity": 46, "raman_active": false, "kinetic_energy": "O 50%, Mg 46%", "motion": "stretches Mg–O"}, {"frequency_cm-1": 338, "symmetry": "Bu (⊥ b)", "relative_intensity": 62, "raman_active": false, "kinetic_energy": "O 63%, Mg 32%", "motion": "stretches Mg–O"}, {"frequency_cm-1": 343, "symmetry": "Bu (⊥ b)", "relative_intensity": 29, "raman_active": false, "kinetic_energy": "Mg 48%, O 44%", "motion": "stretches Mg–O"}, {"frequency_cm-1": 352, "symmetry": "Au (∥ b)", "relative_intensity": 0, "raman_active": false, "kinetic_energy": "O 61%, Mg 34%", "motion": "stretches Mg–O"}, {"frequency_cm-1": 366, "symmetry": "Bg", "relative_intensity": null, "raman_active": true, "kinetic_energy": "O 99%"}, {"frequency_cm-1": 371, "symmetry": "Ag", "relative_intensity": null, "raman_active": true, "kinetic_energy": "O 100%"}, {"frequency_cm-1": 377, "symmetry": "Ag", "relative_intensity": null, "raman_active": true, "kinetic_energy": "O 100%"}, {"frequency_cm-1": 384, "symmetry": "Au (∥ b)", "relative_intensity": 2, "raman_active": false, "kinetic_energy": "O 65%, Mg 33%", "motion": "stretches Mg–O"}, {"frequency_cm-1": 397, "symmetry": "Bg", "relative_intensity": null, "raman_active": true, "kinetic_energy": "O 100%"}, {"frequency_cm-1": 417, "symmetry": "Ag", "relative_intensity": null, "raman_active": true, "kinetic_energy": "O 100%", "motion": "stretches U–O"}, {"frequency_cm-1": 422, "symmetry": "Ag", "relative_intensity": null, "raman_active": true, "kinetic_energy": "O 100%", "motion": "stretches U–O"}, {"frequency_cm-1": 437, "symmetry": "Bg", "relative_intensity": null, "raman_active": true, "kinetic_energy": "O 100%", "motion": "stretches U–O"}, {"frequency_cm-1": 557, "symmetry": "Au (∥ b)", "relative_intensity": 100, "raman_active": false, "kinetic_energy": "O 92%", "motion": "stretches U–O"}, {"frequency_cm-1": 558, "symmetry": "Bu (⊥ b)", "relative_intensity": 32, "raman_active": false, "kinetic_energy": "O 91%", "motion": "stretches U–O"}, {"frequency_cm-1": 564, "symmetry": "Bu (⊥ b)", "relative_intensity": 94, "raman_active": false, "kinetic_energy": "O 93%", "motion": "stretches U–O"}, {"frequency_cm-1": 569, "symmetry": "Bu (⊥ b)", "relative_intensity": 75, "raman_active": false, "kinetic_energy": "O 92%", "motion": "stretches U–O"}, {"frequency_cm-1": 571, "symmetry": "Au (∥ b)", "relative_intensity": 0, "raman_active": false, "kinetic_energy": "O 91%", "motion": "stretches U–O"}, {"frequency_cm-1": 599, "symmetry": "Au (∥ b)", "relative_intensity": 0, "raman_active": false, "kinetic_energy": "O 89%", "motion": "stretches U–O"}, {"frequency_cm-1": 624, "symmetry": "Bg", "relative_intensity": null, "raman_active": true, "kinetic_energy": "O 98%", "motion": "stretches U–O and Mg–O"}, {"frequency_cm-1": 728, "symmetry": "Bg", "relative_intensity": null, "raman_active": true, "kinetic_energy": "O 100%", "motion": "stretches U–O"}, {"frequency_cm-1": 744, "symmetry": "Ag", "relative_intensity": null, "raman_active": true, "kinetic_energy": "O 100%", "motion": "stretches U–O"}]}, "ground_state": {"method": "r²SCAN", "program": "dft", "energy_above_hull_meV_per_atom": 9, "magnetic_order": "none"}, "notes_on_the_results": {"notes": ["The second strongest line, at 564 cm⁻¹, is 94% as strong as the strongest, so a small error could make them change places.", "The Born charges, as means over directions and each element's atoms, are 2.49 for Sr, 2.73 for Mg, 4.97 for U and −2.11 for O. A line's dipole needn't follow from the mean Born charges, since their principal values run from −3.37 to −1.40 for O."]}, "run_times": {"this_property": ["r²SCAN DFPT Γ-point phonons, permittivity and Born charges with their ground state (20 atoms, 60 k-points, 96-point k-mesh for the field's response in a reduced basis): 82 min on 4 vCPUs (Intel Xeon Platinum 8259CL)."]}}